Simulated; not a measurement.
{"subject": "Diffusion of one Sb adatom on Pd(100)", "series": ["Adatoms on Pd(100), in which the adatom changes", "Sb adatoms on metals' fcc (100) faces, in which the substrate's metal changes"], "substrate": "The cell has Pd₈₀ and one adatom, in 10.96 × 10.96 Å at 90°, and is 23.2 Å high. It was cut from the fcc crystal (a = 3.875 Å in PBEsol), with close-packed rows along x, and its lowest 32 atoms are held. The clean slab was relaxed in each semilocal method, also from one random shake, which found nothing lower by over 0.02 eV. No other reconstruction was tried, whatever the real face does.", "method": {"PBEsol": "Plane-wave PAW in the DFT code, with a cutoff of 420 eV (the middle of a smooth one), 3 × 3 k-points centred on Γ, Gaussian smearing of 0.15 eV extrapolated to zero, and a dipole correction. Sites and saddles were run without spin, unless a test of each found a lower magnetic state. Each site and saddle is converged to 0.03 eV/Å on DFT's own forces, and each saddle's DFT curvature along its path is negative or nearly zero, unless a doubt says otherwise. Forces had an SCF tolerance of 1e-6 eV an atom, which is looser than the default. Each energy had the default, and the program's search for lower electronic states. In a magnetic slab that search keeps the order of the slab's moments.", "r²SCAN+rVV10": "Converged in the same way at its own lattice constant (+0.4%), with a cutoff of 450 eV. Its points began at PBEsol's, and it had no search of its own for other sites or paths.", "RPBE": "Converged in the same way at its own lattice constant (+2.7%), with a cutoff of 420 eV. Its points began at PBEsol's, and it had no search of its own for other sites or paths.", "search": "The learned potential PET-MAD-S v1.6.0, corrected to this case's 14 PBEsol points, proposed the structures. From 5 unlike places it found 1 site and traced 1 path between sites, and 2 exchanges with one surface atom, of which DFT followed the lowest if it came within about 0.6 eV of the hops. Every energy here is DFT's, but which sites a saddle joins, and the stability of each point in other directions, rest on that corrected potential.", "left_out": "The energies have no zero-point or thermal part, and no spin–orbit coupling. The cell is neutral, and the surface has no defects but those named."}, "known_errors": ["Against 87 measured barriers on flat faces, mostly of metals, r²SCAN+rVV10's median error is 26% (0.08 eV), more often too high than too low, which misses our mark of 20%. Between cases that share an adatom or a substrate and differ by over 0.1 eV, it has the right order in 169 of 186 pairs, with a mean error of 47% of the mean difference. The measurements have errors too, and those of different laboratories sometimes differ severalfold. On the 67 that all three have, the median errors are 25% in r²SCAN+rVV10, 26% in PBEsol and 19% in RPBE.", "Against 26 measured adsorption energies of metal atoms, nearly all on metals, r²SCAN+rVV10's median error is 26% (0.53 eV; always guessing the measured median gives 15%), and it binds too strongly in 21. That misses our mark of 10%.", "A harder search from other starts, begun on another potential, was made for 24 random cases of this sort. It changed none of 31 barriers by over 0.03 eV, and 2 more had a value in only one of the searches. Rearranged structures are only met by chance, and it met one over 0.1 eV below the usual search's lowest in 1 of those cases. In one its lowest site was 1.6 eV (20%) higher.", "In 15 random cases on flat metals, two more layers with a finer k-mesh and more vacuum changed barriers by a mean of 0.01 eV (2% of their mean size) and at most 0.03 eV, and adsorption energies by a mean of 0.04 eV (1% or less of their mean size) and at most 0.14 eV. In 1 case the larger cell gave no barrier. In one more the two cells' lowest sites were unlike structures, 2.8 eV apart.", "In 11 random cases on flat metals, a wider cell changed barriers by a mean of 0.01 eV (3% of their mean size) and at most 0.07 eV, and adsorption energies by a mean of 0.04 eV (1% of their mean size) and at most 0.11 eV. In one more the two cells' lowest sites were unlike structures, 1.1 eV apart."], "meanings": "An adsorption energy is from the clean slab and the free atom, and is negative where the atom binds. A barrier for hopping is the highest saddle on the lowest route that was found from the adatom's lowest site to a copy of it, less that site's energy. A structure counts as rearranged, and not as a site, if an atom of the slab has left its place, or if the adatom lies over 2 Å below where it would touch the slab from above (by covalent radii). In an exchange the adatom takes a surface atom's place, and that atom becomes the adatom. Its barrier also counts from the lowest site.", "doubts": ["Some of these results are doubtful; see the notes after them."], "energies_eV": {"barrier for hopping, in the easiest direction": {"PBEsol": 1.237, "r²SCAN+rVV10": 1.229, "RPBE": 1.119}, "barrier for exchange with a surface atom": {"PBEsol": 1.022, "r²SCAN+rVV10": 1.01, "RPBE": 0.818}, "adsorption energy": {"PBEsol": -5.701, "r²SCAN+rVV10": -5.334, "RPBE": -4.488}}, "agreement_between_methods": ["The barrier for hopping spans 0.118 eV among these 3 methods, or 10% of their mean size.", "The adsorption energy spans 1.213 eV among these 3 methods, or 23% of their mean size.", "Of the easiest hop and exchange, exchange is lower in PBEsol, r²SCAN+rVV10 and RPBE.", "They agree on the sign of each energy that more than one of them gives."], "rates_per_second": {"about": "At 25, 100, 250 and 400 °C, for crossing one copy of that saddle from the site that its barrier counts from, by transition-state theory with no tunnelling or recrossing. Every method takes PBEsol's prefactors, which treat the adatom alone, on a held slab, as a quantum harmonic oscillator. The prefactors haven't been checked against measurements, and an error of 0.1 eV in a barrier changes a rate 49-fold at 25 °C and 5.6-fold at 400 °C.", "hopping, in the easiest direction": {"prefactor": "3.1e12, 3.1e12, 3.1e12, 3.1e12 (from vibrations of 3.7, 3.7 and 4.6 THz at the site, and 3.8 and 5.3 THz across the saddle)", "PBEsol": "3.8e-9, 6.1e-5, 3.8e0, 1.7e3", "r²SCAN+rVV10": "5.2e-9, 7.8e-5, 4.5e0, 2.0e3", "RPBE": "3.8e-7, 2.4e-3, 5.2e1, 1.3e4", "fastest_over_slowest": "99, 39, 14, 7.6"}, "exchange with a surface atom": {"prefactor": "3.1e12, 3.1e12, 3.1e12, 3.1e12 (assumed to be that for hopping in the easiest direction, so these rates may be tenfold off or more)", "PBEsol": "1.7e-5, 4.9e-2, 4.4e2, 6.9e4", "r²SCAN+rVV10": "2.6e-5, 7.1e-2, 5.8e2, 8.5e4", "RPBE": "4.6e-2, 2.8e1, 4.1e4, 2.3e6", "fastest_over_slowest": "2.8e3, 5.7e2, 92, 34"}}, "routes_in_PBEsol": {"barrier for hopping, in the easiest direction": "Routes of this height span the whole plane. On the corrected potential one of them has 1 move, of 2.7 Å, and advances by (0.0, 2.7) Å.", "barrier for exchange with a surface atom": "On the corrected potential the Pd atom that is pushed out ends 3.8 Å from where the adatom was."}, "sites_and_saddles_in_PBEsol": {"lowest site": {"place": "a fourfold hollow", "nearest_neighbours_A": "4 Pd at 2.56", "height_over_the_clean_slab's_outermost_atom_A": 1.66, "most_displaced_atom_of_the_slab": "Pd, by 0.10 Å", "adatom's_Bader_charge_e": 0.59, "adatom's_Hirshfeld_moment_muB": 0.0, "change_in_the_work_function_eV": -0.17, "atoms_around_the_adatom_A": "Sb 0.00 0.00 0.00; Pd -1.42 1.42 -1.59; Pd 1.42 1.42 -1.59; Pd 1.42 -1.42 -1.59; Pd -1.42 -1.42 -1.59; Pd 0.00 0.00 -3.51"}, "saddle of the hop": {"energy_over_the_lowest_site_eV": 1.237, "place": "a bridge", "nearest_neighbours_A": "2 Pd at 2.45", "height_over_the_clean_slab's_outermost_atom_A": 1.9, "most_displaced_atom_of_the_slab": "Pd, by 0.14 Å", "adatom's_Bader_charge_e": 0.54, "adatom's_Hirshfeld_moment_muB": 0.0, "change_in_the_work_function_eV": -0.24, "adatom's_rough_share_of_the_motion_along_the_path": 0.92, "atoms_around_the_adatom_A": "Sb 0.00 0.00 0.00; Pd -1.50 0.00 -1.93; Pd 1.51 0.00 -1.93; Pd -1.37 -2.72 -1.84; Pd -1.37 2.72 -1.84; Pd 1.37 2.72 -1.84; Pd 1.37 -2.72 -1.84; Pd 0.00 -1.38 -3.80; Pd 0.00 1.38 -3.80"}, "saddle of the exchange": {"energy_over_the_lowest_site_eV": 1.022, "nearest_neighbours_A": "3 Pd at 2.48, 1 Pd at 2.69, 1 Pd at 2.78", "height_over_the_clean_slab's_outermost_atom_A": 0.98, "most_displaced_atom_of_the_slab": "Pd, by 1.60 Å, with its neighbours 1 Sb at 2.48, 2 Pd at 2.51, 1 Pd at 2.82, 1 Pd at 2.94 Å", "adatom's_Bader_charge_e": 0.67, "adatom's_Hirshfeld_moment_muB": 0.0, "change_in_the_work_function_eV": -0.11, "adatom's_rough_share_of_the_motion_along_the_path": 0.42, "atoms_around_the_adatom_A": "Sb 0.00 0.00 0.00; Pd 2.01 -1.11 -0.93; Pd -1.11 2.01 -0.93; Pd -1.75 -1.76 0.10; Pd 1.79 1.79 -0.88; Pd 0.38 0.39 -2.73; Pd 0.46 -2.31 -2.82; Pd -2.31 0.46 -2.82; Pd -3.81 -0.80 -0.99; Pd -0.80 -3.81 -0.99; Pd -2.23 -2.23 -2.77"}, "end of the exchange": {"nearest_neighbours_A": "1 Pd at 2.54, 2 Pd at 2.68, 1 Pd at 2.72, 2 Pd at 2.74, 1 Pd at 2.79, 2 Pd at 2.92", "height_over_the_clean_slab's_outermost_atom_A": 0.08, "most_displaced_atom_of_the_slab": "Pd, by 2.51 Å, with its neighbours 1 Sb at 2.54, 2 Pd at 2.63, 1 Pd at 2.67 Å", "place": "in the place of the atom that it pushed out", "adatom's_Bader_charge_e": 0.73, "adatom's_Hirshfeld_moment_muB": 0.0, "change_in_the_work_function_eV": -0.25, "atoms_around_the_adatom_A": "Sb 0.00 0.00 0.00; Pd -1.38 -1.39 1.61; Pd -0.07 2.68 -0.04; Pd 2.68 -0.07 -0.04; Pd 1.32 1.31 -1.98; Pd -1.44 1.29 -1.94; Pd 1.29 -1.44 -1.94; Pd -1.44 -1.44 -1.91; Pd -2.92 -0.04 -0.05; Pd -0.04 -2.92 -0.05; Pd 2.70 2.69 -0.06; Pd -0.08 -0.08 -3.90; Pd -2.84 2.69 -0.05; Pd 2.69 -2.84 -0.05; Pd -2.86 -2.87 -0.04"}}, "clean_surface": {"work_function_eV": {"PBEsol": 5.24, "r²SCAN+rVV10": 5.14, "RPBE": 4.89}, "top_layer's_d_band_centre_from_the_Fermi_level_eV": {"PBEsol": {"Pd": -1.73}}, "largest_Hirshfeld_moment_of_an_atom_muB": {"PBEsol": 0.0, "r²SCAN+rVV10": 0.47, "RPBE": 0.32}}, "free_atom": {"moment_muB": {"PBEsol": 3.0, "r²SCAN+rVV10": 3.0, "RPBE": 3.0}}, "notes_on_the_results": {"doubts": ["For the saddle of the hop and saddle of the exchange, the program warned in RPBE that it couldn't confirm the electronic state as the lowest.", "The clean slab is magnetic in r²SCAN+rVV10 (up to 0.47 μB on an atom) and RPBE (up to 0.32 μB on an atom), but not in PBEsol. That magnetism may be an error of the functional, which its values then carry."]}, "run_times": ["r²SCAN+rVV10 relaxation of a bulk metal in the DFT code (1 atoms): 9 s on 8 vCPUs (AMD EPYC).", "r²SCAN+rVV10 relaxation of a clean slab (80 atoms): 1,175 s on 16 vCPUs (AMD EPYC).", "PBEsol relaxation of a bulk metal in the DFT code (1 atoms): 7 s on 8 vCPUs (AMD EPYC).", "PBEsol relaxation of a clean slab, 2 runs (80 atoms): 53 to 284 s each on 16 vCPUs (AMD EPYC).", "search for sites and paths on the learned potential PET-MAD-S v1.6.0 (81 atoms): 119 s on 8 vCPUs (Intel Xeon).", "PBEsol single points that steer the search in the DFT code, 2 runs (81 atoms): 15 to 18 s each on one H100.", "search for sites and paths on the learned potential PET-MAD-S v1.6.0, corrected to the DFT points so far, 2 runs (81 atoms): 245 to 301 s each on 8 vCPUs (AMD EPYC, Intel Xeon).", "PBEsol points that settle a minimum, and its search for lower states, in the DFT code, 2 runs (81 atoms): 32 to 33 s each on one H100.", "PBEsol points that settle a saddle, and its search for lower states, in the DFT code, 2 runs (81 atoms): 37 to 40 s each on one H100.", "PBEsol single point of a clean slab, with the search for lower states, in the DFT code (80 atoms): 264 s on 16 vCPUs (AMD EPYC).", "PBEsol states of a free atom in the DFT code (1 atoms): 12 s on 8 vCPUs (AMD EPYC).", "PBEsol single points for the adatom's vibrations in the DFT code, 2 runs (81 atoms): 19 to 20 s each on one H100.", "r²SCAN+rVV10 single point of a clean slab, with the search for lower states, in the DFT code (80 atoms): 378 s on 16 vCPUs (AMD EPYC).", "r²SCAN+rVV10 states of a free atom in the DFT code (1 atoms): 40 s on 8 vCPUs (AMD EPYC).", "r²SCAN+rVV10 points that settle a minimum, and its search for lower states, in the DFT code (81 atoms): 46 s on one H100.", "r²SCAN+rVV10 points that settle a saddle, and its search for lower states, in the DFT code, 2 runs (81 atoms): 47 to 50 s each on one H100.", "RPBE relaxation of a bulk metal in the DFT code (1 atoms): 12 s on 8 vCPUs (AMD EPYC).", "RPBE relaxation of a clean slab, 2 runs (80 atoms): 61 to 484 s each on 16 vCPUs (AMD EPYC).", "RPBE single point of a clean slab, with the search for lower states, in the DFT code (80 atoms): 442 s on 16 vCPUs (AMD EPYC).", "RPBE states of a free atom in the DFT code (1 atoms): 14 s on 8 vCPUs (AMD EPYC).", "RPBE points that settle a minimum, and its search for lower states, in the DFT code (81 atoms): 37 s on one H100.", "RPBE points that settle a saddle, and its search for lower states, in the DFT code, 2 runs (81 atoms): 52 to 56 s each on one H100."]}